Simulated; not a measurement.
{"formula": "SnAsSe4", "space_group": "C2/m", "property": "one free layer's structure and bands, and the energy to peel it off the crystal", "method": {"name": "r²SCAN+rVV10", "program": "dft", "known_error": "In our tests its exfoliation energies lay within the wide scatter of measurements for three crystals and 35% under the one measurement for a fourth, and of gapless layers only graphene has been compared, whose work function it put 0.3 eV too low."}, "notes": ["The layer's values leave out spin–orbit coupling.", "The shortest contact between the crystal's layers is Se–Se.", "The layer was relaxed with about 14 Å of vacuum between its images, keeping its symmetry, and wasn't tested for distortions or unstable vibrations. Its cell is converged to about 0.3% by its stress, with any steps made between relaxations in fixed cells.", "The space group and the ground state are the bulk crystal's, as are the sizes of the errors in the later notes, though their warnings about the method hold for the layer too."], "structure": {"free_layer": {"layer_group_in_its_standard_setting": "p2/m11", "cell": {"a": 3.736, "b": 6.445, "gamma": 90.0}, "columns": ["element", "x", "y", "height_Å"], "atoms": [["Sn", 0.0, 0.0, 0.0], ["As", 0.5, 0.5, 0.0], ["Se", 0.5, 0.1712, -1.572], ["Se", 0.0, 0.6589, -1.547], ["Se", 0.0, 0.3411, 1.547], ["Se", 0.5, 0.8288, 1.572]], "relaxed_in": "r²SCAN+rVV10"}, "bulk_crystal": {"cell": {"a": 13.783, "b": 3.708, "c": 6.508, "beta": 117.01}, "sites": [["Sn", "2a", 0, 0, 0], ["As", "2d", 0, 0.5, 0.5], ["Se", "4i", 0.1283, 0, 0.4645], ["Se", "4i", 0.3721, 0, 0.0494]], "relaxed_in": "r²SCAN+rVV10", "starting_structure": "a calculated one from the Alexandria database"}}, "values": {"exfoliation_energy_meV_per_Å2": 18.7, "exfoliation_energy_meV_per_atom": 75, "layer_band_gap_eV": 0.0, "layer_states_at_fermi_level_per_eV_per_atom": 0.36, "layer_work_function_eV": 5.8, "layer_magnetic_order": "none", "layer_thickness_between_outermost_nuclei_Å": 3.14, "layer_strain_when_freed_percent": {"least": -1.0, "greatest": 0.8}, "layer_spacing_in_the_crystal_Å": 6.14, "shortest_contact_between_layers_Å": 3.64}, "ground_state": {"method": "r²SCAN+rVV10", "program": "dft", "energy_above_hull_meV_per_atom": 83, "magnetic_order": "none"}, "run_times": {"this_property": ["r²SCAN+rVV10 single point, 7 runs (6 atoms, 1,485 k-points): 14 to 27 s each on 16 vCPUs, summing to 2.1 min.", "r²SCAN+rVV10 single point, 2 runs (6 atoms, 135 k-points, cell with vacuum): 29 to 31 s each on 4 vCPUs (Intel Xeon).", "r²SCAN+rVV10 relaxation in a fixed cell, 4 runs (6 atoms, 135 k-points, cell with vacuum, 4 steps): 7 to 10 s each on 16 vCPUs (AMD EPYC), summing to 33 s.", "r²SCAN+rVV10 single point with band energies (6 atoms, 135 k-points, bands at 176 k-points, cell with vacuum): 9 s on 16 vCPUs (AMD EPYC).", "Together these used 49 vCPU-minutes."]}}